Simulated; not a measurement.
{"formula": "Cu3CoF8", "space_group": "P1", "property": "relaxed structure and formation energy", "method": {"name": "r²SCAN+U (U = 3 eV on Cu and 2.3 eV on Co)", "program": "dft", "known_error": "On oxides, oxysalts and halides of mono- and divalent Cu in our tests, each left out of the fit of its elements' energies, it missed measured formation enthalpies by 0.02 eV per atom on average. Its competing phases and elements may have used one too. Put on one zero, their energies agreed within 0.13 meV per atom in nine of ten, but about one magnetic run in fifty ended in another state."}, "notes": ["The hull is built from a list of measured and predicted phases of these elements, in the same method. Most of those were relaxed by a learned potential and then loosely by DFT, which in a few left the potential's cell as it was.", "The energies of the metals with a U, and of O₂, F₂ and Cl₂, each have a shift that is fitted to measured formation enthalpies.", "In our tests on fluorides of Cr and Co, the method favoured the metal's higher valence by about 0.2 eV per metal atom, which bears on the energy above the hull.", "A label such as Cu1 counts that element's sites, in the structure's order.", "The formation energy is relative to Cu's fitted energy, Co's fitted energy and F₂'s fitted energy.", "Our list of phases has no other structure of this formula, so none was compared.", "Its gap is called direct or indirect in the zone of the magnetic cell, which is twice as large as the crystal's primitive cell and folds its bands.", "In our tests on five chlorides and bromides, the gap in r²SCAN with a U was up to 1.5 eV too narrow. We have tested no fluoride, whose gap may be several eV too narrow.", "r²SCAN+U can choose the wrong magnetic order, or give one to a crystal that really has none.", "Where Cu is beyond divalent, the gap and the moments can be false: r²SCAN with a U gave both to LaCuO₃, whose films are paramagnetic metals (Wang et al., arXiv:2504.07369, 2025).", "With a U, an order of the d orbitals can distort a crystal far more than it really does."], "caution": "Some of these results are doubtful; see the notes after them.", "structure": {"cell": {"a": 3.958, "b": 6.569, "c": 6.639, "alpha": 107.49, "beta": 104.08, "gamma": 90.36}, "sites": [["Cu", "1a", 0, 0, 0], ["Cu", "1a", 0.0695, 0.5926, 0.1876], ["Cu", "1a", 0.7242, 0.5887, 0.5873], ["Co", "1a", 0.6605, 0.9955, 0.3952], ["F", "1a", 0.015, 0.2852, 0.0268], ["F", "1a", 0.135, 0.9567, 0.3432], ["F", "1a", 0.1874, 0.5698, 0.4784], ["F", "1a", 0.5249, 0.0104, 0.0771], ["F", "1a", 0.5966, 0.6592, 0.247], ["F", "1a", 0.7065, 0.302, 0.5455], ["F", "1a", 0.7493, 0.8909, 0.6607], ["F", "1a", 0.9687, 0.6862, 0.9328]], "relaxed_in": "r²SCAN+U (U = 3 eV on Cu and 2.3 eV on Co)", "before_relaxation": {"source": "a calculated one from the Alexandria database", "space_group": "Cm", "cell": {"a": 13.349, "b": 3.941, "c": 6.625, "beta": 109.37}, "sites": [["Cu", "2a", 0, 0, 0], ["Cu", "2a", 0.0929, 0, 0.5857], ["Cu", "2a", 0.2997, 0, 0.0167], ["Co", "2a", 0.393, 0, 0.6013], ["F", "2a", 0.0844, 0, 0.3], ["F", "2a", 0.1265, 0, 0.8976], ["F", "2a", 0.2676, 0, 0.7087], ["F", "2a", 0.3062, 0, 0.3027], ["F", "2a", 0.4765, 0, 0.9507], ["F", "2a", 0.5434, 0, 0.5658], ["F", "2a", 0.8531, 0, 0.0361], ["F", "2a", 0.9216, 0, 0.6554]]}}, "values": {"formation_energy_eV_per_atom": -1.916, "energy_above_hull_meV_per_atom": 84, "band_gap_eV": 1.73, "gap_is_direct": true, "least_direct_gap_eV": 1.73, "density_g_per_cm3": 4.19, "volume_Å3_per_atom": 13.26, "magnetic_order": "antiferromagnetic", "kind_of_order_is_decided_in_this_method": true, "net_moment_μB_per_formula_unit": 0.0, "dimensions_of_bonding": 3, "is_polar": true, "nearest_neighbours_Å": {"Cu–F": 1.82, "Co–F": 1.94}, "neighbours": {"Cu1 and Cu2": "6 F at 1.83 to 2.31 Å", "Cu3": "6 F at 1.82 to 2.38 Å", "Co": "6 F at 1.94 to 2.12 Å [CoF₆ octahedron, angles 78 to 100°]", "F1": "2 Cu at 1.83 and 1.96 Å (155° apart)", "F2": "2 Co at 2.00 and 2.03 Å (160° apart) and 2 Cu at 2.29 and 2.31 Å", "F3 and F8": "3 Cu at 1.92 to 2.15 Å", "F4": "2 Cu at 2.01 and 2.06 Å and 1 Co at 2.08 Å", "F5": "3 Cu (1 at 2.03, 1 at 2.05 and 1 at 2.38 Å) and 1 Co at 2.12 Å", "F6": "1 Cu at 1.82 Å and 1 Co at 1.94 Å (Cu–F–Co 160°)", "F7": "2 Cu at 1.89 and 2.12 Å and 1 Co at 2.03 Å"}, "shortest_distances_of_other_pairs_Å": {"Cu–Cu": 3.17, "Cu–Co": 3.23, "Co–Co": 3.96}, "lowest_mixture_of_other_formulas": [{"formula": "CuF2", "space_group": "P2_1/c", "share_of_atoms": 0.75, "formation_energy_eV_per_atom": -1.878, "structure_is_from": "the Materials Project"}, {"formula": "CoF2", "space_group": "P4_2/mnm", "share_of_atoms": 0.25, "formation_energy_eV_per_atom": -2.363, "structure_is_from": "the Materials Project"}], "energy_above_that_mixture_meV_per_atom": 84}, "notes_on_the_results": {"notes": ["DFT reaches this structure both by itself and after a learned potential has taken the relaxation's first steps. No distortion of lower symmetry was looked for, except any that an order of spins or orbitals brings, so the crystal may be unstable against one.", "The crystal's relaxation began in space group Cm with 12 atoms in the primitive cell, and didn't keep that symmetry.", "Occupations of the d shells' natural orbitals, out of 1 for each spin, with U = 2.3 eV on Co and 3 eV on Cu: Cu2, majority 1.00, 0.99 × 4 and minority 1.00 × 3, 0.99, 0.18; Cu1, majority 1.00 × 2, 0.99 × 3 and minority 1.00 × 2, 0.99 × 2, 0.20; Cu3, majority 1.00, 0.99 × 4 and minority 1.00 × 2, 0.99 × 2, 0.21; Co, majority 1.00 × 4, 0.99 and minority 1.00 × 2, 0.09, 0.08, 0.03.", "The electrons with a U may settle in several states, and this is the lowest that a search found in this cell. The orbitals with a U have less symmetry than the starting structure, and the atoms were free to follow."]}, "run_times": {"relaxation_and_ground_state": ["The learned potential PET-OMat, first guess at the structure, which DFT may not use (12 atoms): 9 s on 4 vCPUs (Intel Xeon).", "r²SCAN+U single point, 17 runs (12 atoms): from 13 s (60 k-points, light settings) to 78 s (72 k-points, spin-polarised) on 4 vCPUs (AMD EPYC), summing to 11 min.", "r²SCAN+U single point, 18 runs (spin-polarised): from 13 s (24 atoms, 3×3×3 k-mesh, light settings) to 79 s (24 atoms, 150 k-points) on 16 vCPUs (AMD EPYC), summing to 6.7 min.", "r²SCAN+U search for the lowest filling of the orbitals, 5 runs (spin-polarised, light settings): from 39 s (24 atoms, 8 k-points) to 4.2 min (12 atoms, 16 k-points) on 4 vCPUs (AMD EPYC), summing to 15 min.", "r²SCAN+U relaxation, 6 runs (spin-polarised): from 11 s (12 atoms, 45 k-points, 2 steps) to 54 s (12 atoms, 72 k-points, 13 steps) on 16 vCPUs (AMD EPYC), summing to 3.5 min.", "r²SCAN+U single point (12 atoms, 60 k-points, spin-polarised): 10 min on 4 vCPUs (AMD EPYC).", "r²SCAN+U single point with band energies, 2 runs (24 atoms, 150 k-points, spin-polarised): 92 s (bands at 61 k-points) and 1.9 min (bands at 126 k-points) on 16 vCPUs (AMD EPYC).", "Together these used 6.0 vCPU-hours."]}}